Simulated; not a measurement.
{"formula": "ZrSi2", "space_group": "Cmcm", "property": "a structure, formation energy and energy above competing phases from up to four learned potentials", "method": {"name": "a look by learned potentials, starting from the crystal as relaxed in r²SCAN", "program": "UPET 0.3.1; MACE 0.3.16; ASE 3.30", "run_in": "the learned potential PET-MAD", "as_run": ["Learned potentials relaxed the crystal again, with its symmetry kept, so the structure and all values here come from their relaxations and not from DFT's. They give no moments and no gap. This is PET-MAD's structure."], "in_general": "Up to four learned potentials, and not DFT, relax the crystal, its elements and its likeliest competing phases: PET-MAD 1.6 and PET-OMATPES, which learned r²SCAN, and PET-OMat and MACE-MPA-0, which learned PBE. The first that suits it gives the values. None has dispersion or tells magnetic orders apart. For nine in ten dense, nonmagnetic crystals, volume was within 1% of r²SCAN's, and energy above competing phases within 25 meV per atom. ASE relaxes each structure, and our own scripts compare their energies. A gas is taken as a solid, with a fixed correction to r²SCAN's gas in the potentials that learned that functional."}, "notes": ["potential | learned from | space group | volume (Å³ per atom) | formation energy (eV per atom) | height above the lowest mixture (meV per atom)", "Fixed settings of the potentials' relaxations of a crystal and its competing phases, unless a run says otherwise: BFGS moves the atoms and the cell together, in steps of up to 0.15 Å, until the forces are under 0.003 eV/Å or ten energies in a row lie within 0.04 meV per atom. It stops after 300 steps, or fewer in a cell of over 20 atoms, and has then settled only if its energy moved by under 2 meV per atom in the last fifth of those steps."], "structure": {"cell": {"a": 3.687, "b": 14.868, "c": 3.666}, "sites": [["Zr", "4c", 0, 0.1059, 0.25], ["Si", "4c", 0, 0.4483, 0.25], ["Si", "4c", 0, 0.7498, 0.25]], "relaxed_in": "r²SCAN", "starting_structure": "a measured one from the Crystallography Open Database"}, "values": {"volume_in_a_learned_potential_at_its_own_relaxed_structure_in_Å³_per_atom": 16.74, "formation_energy_in_a_learned_potential_at_its_own_relaxed_structures_in_eV_per_atom": -0.661, "energy_above_competing_phases_in_a_learned_potential_at_its_own_relaxed_structures_in_meV_per_atom": 4}, "notes_on_the_results": {"notes": ["Learned potentials relaxed the crystal again, with its symmetry kept, so the structure and all values here come from their relaxations and not from DFT's. They give no moments and no gap. This is PET-MAD's structure.", "Relaxed ZrSi₂: space group Cmcm, 6 atoms in the primitive cell, 16.74 Å³ per atom, 4.87 g/cm³", "{\"group\": \"Cmcm\", \"cell\": {\"a\": 3.669, \"b\": 14.908, \"c\": 3.673}, \"sites\": [[\"Zr\", \"4c\", 0, 0.1058, 0.25], [\"Si\", \"4c\", 0, 0.4482, 0.25], [\"Si\", \"4c\", 0, 0.7501, 0.25]]}", "Neighbours: Zr has 10 Si (4 at 2.72, 4 at 2.83 and 2 at 2.98 Å). Si1 has 2 Si at 2.40 Å (100° apart) and 6 Zr (4 at 2.72 and 2 at 2.98 Å). Si2 has 4 Si at 2.60 Å and 4 Zr at 2.83 Å. The shortest Zr–Zr distance is 3.65 Å.", "PET-MAD | r²SCAN | Cmcm | 16.74 | −0.661 | 4", "PET-OMATPES | r²SCAN | Cmcm | 16.77 | −0.665 | −15", "PET-OMat | PBE | Cmcm | 16.84 | −0.646 | −20", "MACE-MPA-0 | PBE | Cmcm | 16.71 | −0.659 | −27", "Each potential's energies are on its own scale. It relaxed the elements too, and the listed phases that were likeliest to compete: 2 compounds of other formulas. In PET-MAD the energy above these competing phases is 4 meV per atom, which is the height above the mixture.", "In PET-MAD, PET-OMATPES and MACE-MPA-0, the lowest mixture is 67% ZrSi (from the Materials Project, space group Pnma) and 33% elemental Si (space group Fd-3m), by atoms. In PET-OMat, it is 67% ZrSi (from the Materials Project, space group Cmcm) and 33% elemental Si (space group Fd-3m), by atoms.", "Relaxing the crystal took 9 steps in PET-MAD, 9 steps in PET-OMATPES (from PET-MAD's result), 11 steps in PET-OMat and 10 steps in MACE-MPA-0."]}, "run_times": {"this_calculation": ["The learned potentials MACE-MPA-0, PET-MAD, PET-OMat and PET-OMATPES, relaxation in each, 7 runs: from 18 s to 25 s (both of those: 6 atoms) on 4 vCPUs, summing to 2.6 min."]}}